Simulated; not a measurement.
{"formula": "SrCuSbSe3", "space_group": "P2_1/m", "property": "large polarons", "method": {"name": "r²SCAN+rVV10, by Fröhlich's model and Feynman's solution of it, from the band masses, the Born charges and the vibrations at Γ, with the response to a field in r²SCAN", "program": "dft", "known_error": "In our tests on six simple semiconductors and halides, the electrons' coupling lay within 20% of the value that follows from measurements in five (listed by Devreese, arXiv:cond-mat/0004497) and was half of it in CuCl (whose measured phonon we took from memory), and holes, edges of d or f bands and compounds of Pb, Bi or Po weren't tested."}, "notes": ["Spin–orbit coupling is left out. Where an edge is made of the levels of Sb or Se, other than s levels, it can change that carrier's mass severalfold, and the other values change with the mass.", "Masses are in electron masses, at the polar phonons' energy from each band edge, and α is the Fröhlich coupling. The model leaves out short-range forces, which can trap a carrier whatever its α.", "Here k is in the reciprocal vectors of the cell that is given.", "The remaining notes are on the crystal's structure and ground state.", "r²SCAN+rVV10 puts Cu's and Ag's filled d levels too high, so such a compound's gap is typically 0.6 to 1.1 eV too narrow, and can close."], "caution": "Some of these results are doubtful; see the notes after them.", "values": {"electron_frohlich_coupling": 1.25, "electron_polaron_binding_meV": 27, "electron_polaron_mass_m_e": null, "hole_frohlich_coupling": 3.26, "hole_polaron_binding_meV": 73, "hole_polaron_mass_m_e": null, "mean_longitudinal_polar_phonon_meV": 21}, "structure": {"cell": {"a": 8.588, "b": 4.071, "c": 8.912, "beta": 103.3}, "sites": [["Sr", "2e", 0.1812, 0.25, 0.2443], ["Cu", "2e", 0.0721, 0.25, 0.5773], ["Sb", "2e", 0.6677, 0.25, 0.158], ["Se", "2e", 0.1061, 0.25, 0.8689], ["Se", "2e", 0.5652, 0.25, 0.8278], ["Se", "2e", 0.7793, 0.25, 0.4837]], "relaxed_in": "r²SCAN+rVV10", "starting_structure": "a calculated one from the Alexandria database"}, "ground_state": {"method": "r²SCAN+rVV10", "program": "dft", "energy_above_hull_meV_per_atom": 49, "magnetic_order": "none"}, "notes_on_the_results": {"notes": ["ε∞ is 9.84 and ε₀ is 48.4, and 1/ε∞ − 1/ε₀, as a mean over directions, is 0.0777. The longitudinal polar modes that screen most lie between 12 and 25 meV.", "Electrons, at the zone-boundary point k = (0.5, 0, 0): the conductivity mass is 0.27, and α uses ⟨√m⟩² = 0.41. Summed over the polar modes, α is 1.25, and with a mean phonon of 21 meV the length √(ħ/2mω) is 21.1 Å. The polaron is bound by 26.9 meV, and its mass is 0.39. With the band's anisotropy, the coupling adds to the polaron's mass, to first order, as α = 1.84 would in a round band. By direction and band, the masses run from about 0.13 to 4.9 or more, so one mass stands for them only roughly. The conductivity mass and the polaron's mass are unsure, since they depend on how the band is interpolated and averaged between the calculated directions. So the polaron's mass counts as no value.", "Holes, at the zone-boundary point k = (0, 0, 0.5): the conductivity mass is 1.2, and α uses ⟨√m⟩² = 2.9. Summed over the polar modes, α is 3.26, and with a mean phonon of 21 meV the length √(ħ/2mω) is 7.8 Å. The polaron is bound by 73.1 meV, and its mass is 5.1. With the band's anisotropy, the coupling adds to the polaron's mass, to first order, as α = 6.13 would in a round band. By direction and band, the masses run from about 0.47 to 71 or more, so one mass stands for them only roughly. The polaron's mass counts as no value, since at so strong a coupling it rises steeply with any error in α, and the carrier may trap itself. The conductivity mass and the polaron's mass are unsure, since they depend on how the band is interpolated and averaged between the calculated directions.", "Each band within 0.12 eV of an edge is calculated out to 0.4 Å⁻¹ from it, and interpolated smoothly between the calculated directions. The conductivity mass is from the carriers' mean squared speed in those bands, by Boltzmann's weights. Their kT is set to two fifths of the phonons' energy, so that a parabolic band's current would be carried at that energy.", "For the coupling and the range of masses, a band is taken as a parabola in each direction, which understates α and the polaron's mass where it flattens further out. Where it doesn't reach the phonons' energy, the parabola is fitted where it comes nearest to that, and is rough. In the coupling, a split-off band counts by its Boltzmann factor at 300 K, or is left out if it's over 0.04 eV away and flat in some direction. A polaron's mass is the conductivity mass times the factor that Feynman's whole solution gives for the ellipsoid that best fits its band.", "With so narrow a calculated gap, ε∞ and a light band's mass can be far off, and the polarons' values with them."]}, "run_times": {"this_property": ["r²SCAN+rVV10 finite-difference Γ-point phonons with their ground state (12 atoms, 72 k-points): 3.3 min on 16 vCPUs (Intel Xeon).", "r²SCAN DFPT permittivity and Born charges with their ground state (12 atoms, 72 k-points, 468-point k-mesh for the density and further k-points of its own for the field's response): 3.7 min on 16 vCPUs (AMD EPYC).", "r²SCAN+rVV10 single point with band energies, 2 runs (12 atoms, 72 k-points, bands at 105 k-points): 18 to 40 s each on 16 vCPUs.", "r²SCAN+rVV10 single point with band energies, 4 runs (12 atoms, 72 k-points, bands at 10 k-points): 26 to 31 s each on 4 vCPUs (Intel Xeon), summing to 1.9 min.", "r²SCAN+rVV10 single point with band energies, 5 runs (12 atoms, 72 k-points, bands at 10 k-points): 13 to 41 s each on 4 vCPUs (Intel Xeon), summing to 2.4 min.", "Together these used 2.4 vCPU-hours."]}}